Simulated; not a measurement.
{"formula": "LaYPdCu", "space_group": "F-43m", "property": "optical response and colour of a metal", "method": {"name": "r²SCAN", "program": "dft", "known_error": "In our tests on 21 metals, its reflectance near 633 nm missed the measured one by 4 percentage points in the median, but by 19 to 28 in copper, TiN and AuAl₂, and in an earlier test by 38 in VN."}, "notes": ["The spectrum is that of independent particles, without local fields or spin–orbit coupling. The free electrons' damping isn't calculated, but taken as 0.1 eV. The transitions between bands are smeared by 0.1 eV, and their lifetimes, which would smooth peaks and dips, are left out.", "A reflectance is a flat surface's at normal incidence, and the colour is that of its mirror reflection in daylight. They and ε are means over polarisations. The film is free-standing and has that mean ε, and the sunlight is AM1.5G. The sphere is far smaller than the wavelength, and a value for a range is a mean over photon energy. The dip is the lowest clear local minimum from 390 to 750 nm, and its place is only rough.", "r²SCAN puts the filled d bands of Cu too high, so any transitions from them begin too low, in a true metal by some tenths of an eV. r²SCAN misplaces the f levels of La, so the transitions from or to them are unreliable.", "The lowest plasmon is taken as the first energy at which ε₁ rises through zero with an ε₂ under 2, or under 5 if that zero is sharp. The strongest peak of energy loss can lie far higher. Over 8 eV ε₁ often grazes zero, so the plasmon can be many eV wide, and another zero could have counted. Its energy hasn't been tested against measurement."], "values": {"unscreened_plasma_energy_of_free_electrons_eV": 4.71, "lowest_plasmon_eV": 11.38, "interband_onset_eV": null, "reflectance_percent": {"450 nm": 35, "550 nm": 49, "633 nm": 41, "650 nm": 39}, "permittivity_at_633_nm": {"ε1": 2.3, "ε2": 12}, "dip_in_reflectance": {"wavelength_nm": 460, "reflectance_percent": 35}, "interband_ε2": {"0.5 eV": 92, "0.75 eV": 28, "1 eV": 17, "1.25 eV": 12, "1.5 eV": 7.6, "2 eV": 12, "3 eV": 13, "5 eV": 8.4}, "colour_CIELAB": {"L*": 73, "a*": -5, "b*": 10, "C*": 11}, "sunlight_absorbed_by_an_opaque_piece_percent": 42, "daylight_through_a_10_nm_film_percent": 37, "absorption_of_a_small_sphere_in_water_um2_per_um3": {"400 to 700 nm": 21, "700 to 1350 nm": 11}, "mean_interband_ε2_from_800_to_2500_nm": 23}, "structure": {"cell": {"a": 7.159}, "sites": [["La", "4a", 0, 0, 0], ["Y", "4b", 0.5, 0.5, 0.5], ["Pd", "4c", 0.25, 0.25, 0.25], ["Cu", "4d", 0.75, 0.75, 0.75]], "relaxed_in": "r²SCAN", "starting_structure": "a calculated one from the Alexandria database"}, "ground_state": {"method": "r²SCAN", "program": "dft", "energy_above_hull_meV_per_atom": 82, "magnetic_order": "none"}, "notes_on_the_results": {"notes": ["The mean ε₁ first rises through zero at 1.77 eV, but with an ε₂ of 7.8 that is too damped to count as a plasmon. The lowest zero that is sharp, or has little loss, is the plasmon at 11.38 eV.", "Up to 8 eV, the mean ε₂ of the transitions between bands has local peaks of 14 at 2.1 eV, 13 at 3.0 eV, 11 at 4.6 eV and 9.7 at 5.7 eV. It is already over 1 at 0.3 eV, the lowest energy that is looked at, so no onset is given. A clear window, in which it stays under 1 just above the plasmon, is looked for only where the plasmon lies under 5 eV.", "Between 0.5 and 5 eV, a small sphere of it in water absorbs with its most prominent peak at 1.67 eV, where its cross-section for each volume is 25 μm² per μm³ and ε is −3.1 + 7.0i. By 5 eV that cross-section has risen further, to 58. The sphere's plasmon needs ε₁ near −3.5 and a small ε₂."]}, "run_times": {"this_property": ["r²SCAN single point with independent-particle optics (4 atoms, 9×9×9 k-mesh, 79 bands, k·p interpolation between the k-points): 33 s on 4 vCPUs (Intel Xeon)."]}}